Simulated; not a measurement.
{"formula": "Sr2MnNbO6", "space_group": "C2/c", "property": "band gap", "method": {"name": "HSE06, without phonons or spin–orbit coupling", "program": "dft", "known_error": "In our tests on 44 magnetic insulators of 3d metals, HSE06 missed the measured gap, mostly an edge of absorption, by 0.7 eV on average, and was usually too wide."}, "notes": ["Whether the gap is direct is judged in the zone of the magnetic cell, which is twice as large as the crystal's primitive cell and folds its bands.", "Excitations within a partly filled d shell can absorb light far below this gap.", "The remaining notes are on the crystal's structure and ground state.", "r²SCAN+U can choose the wrong magnetic order, or give one to a crystal that really has none."], "structure": {"cell": {"a": 9.637, "b": 5.678, "c": 9.622, "beta": 107.59}, "sites": [["Sr", "8f", 0.1249, 0.2506, 0.6253], ["Mn", "4c", 0.25, 0.25, 0], ["Nb", "4e", 0, 0.2602, 0.25], ["O", "8f", 0.1049, 0.0307, 0.3872], ["O", "8f", 0.1144, 0.4778, 0.8832], ["O", "8f", 0.1519, 0.2729, 0.1484]], "relaxed_in": "r²SCAN+U (U = 1.7 eV on Mn)", "starting_structure": "a calculated one from the Materials Project"}, "values": {"band_gap_eV": 2.72, "gap_type": "direct", "least_direct_gap_eV": 2.72, "sizes_of_the_largest_moments_within_atomic_spheres_μB": {"Mn": 3.33}}, "ground_state": {"method": "r²SCAN+U", "program": "dft", "energy_above_hull_meV_per_atom": 0, "band_gap_eV": 1.24, "magnetic_order": "antiferromagnetic"}, "run_times": {"this_property": ["HSE06 single point with band energies (40 atoms, 18 k-points, bands at 7 k-points, spin-polarised): 62 s on 32 vCPUs (Intel Xeon)."]}}